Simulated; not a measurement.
{"formula": "SrAl4O7", "space_group": "C2/c", "property": "core-level shift in X-ray photoemission", "of": {"line": "O 1s", "reference": "IrO₂, in space group 136"}, "method": {"name": "r²SCAN without spin–orbit coupling, with a core electron taken out of one atom in a supercell of 48 atoms, and the valence electrons relaxed (ΔSCF). Our own script subtracts the reference crystal's result", "program": "VASP 6.6.1, with our DFT code and pydefect 0.10.1 for a charged supercell's images", "known_error": "In our tests on 16 lines of oxides with a gap, 11 shifts were 0.4 to 1.5 eV above the measured ones, by 1.1 on average, and the others, which were Ti's and those of the narrow-gap Bi₂O₂Se, were up to 0.8 below them."}, "notes": ["The hole leaves the supercell charged. The screening part includes a correction of +0.90 eV for its periodic images, with the electrons' permittivity of 2.6 to 2.7 that our DFT code gives in r²SCAN.", "Counted from the valence band's top, as the known error's measurements of such crystals are too, a shift tells as much of that top as of the atom's charge. Counted from the Fermi level, as most spectra are, the line would lie higher by up to that top's real distance from the conduction band. The top is r²SCAN's, whose error differs between kinds of state, so a small shift between two crystals with unlike tops may be the functional's.", "The sites of O are numbered as the structure lists them, and a value without a site is the mean over its atoms.", "A positive shift is a higher binding energy than the reference's. The initial-state part is from the level's depth in the ground state, and the screening part is positive where the hole is screened less well than in the reference. Satellites, vibrations and surfaces are left out.", "The level's depth is from the crystal's own cell, and the screening part from two runs of the supercell with the same settings, with the hole and without. There the hole's atom is a species of its own, and the others may have softer PAW files.", "The reference was calculated at its measured structure.", "The remaining notes are on the crystal's structure and ground state.", "The gap in r²SCAN is typically 20 to 30% too narrow, by our tests."], "values": {"binding_energy_from_the_valence_band_top_eV": 529.18, "binding_energy_shift_eV": -0.82, "initial_state_part_eV": -3.66, "screening_part_eV": 2.84, "binding_energy_from_the_valence_band_top_by_site_eV": {"O1": 528.79, "O2": 528.91, "O3": 528.85, "O4": 529.99}, "binding_energy_shift_by_site_eV": {"O1": -1.21, "O2": -1.09, "O3": -1.15, "O4": -0.01}, "initial_state_part_by_site_eV": {"O1": -3.98, "O2": -3.86, "O3": -3.97, "O4": -2.99}, "screening_part_by_site_eV": {"O1": 2.77, "O2": 2.77, "O3": 2.82, "O4": 2.98}, "counted_from": "the valence band's top", "reference_counted_from": "the Fermi level"}, "structure": {"cell": {"a": 13.058, "b": 9.03, "c": 5.549, "beta": 106.17}, "sites": [["Sr", "4e", 0, 0.1894, 0.25], ["Al", "8f", 0.1214, 0.4402, 0.7654], ["Al", "8f", 0.1686, 0.0867, 0.7941], ["O", "4e", 0, 0.4749, 0.25], ["O", "8f", 0.119, 0.0377, 0.045], ["O", "8f", 0.1249, 0.259, 0.6704], ["O", "8f", 0.1903, 0.445, 0.097]], "relaxed_in": "r²SCAN", "starting_structure": "a measured one from the Crystallography Open Database"}, "ground_state": {"method": "r²SCAN", "program": "our DFT code", "energy_above_hull_meV_per_atom": 12, "magnetic_order": "none"}, "run_times": {"this_property": ["Our DFT code, r²SCAN DFPT permittivity and Born charges with their ground state (24 atoms, 32 k-points, 64-point k-mesh for the field's response in a reduced basis): 56 s on 16 vCPUs (AMD EPYC).", "pydefect, image-charge correction: 2 s on 4 vCPUs (Intel Xeon).", "Its runs, timed or not, include those on its reference."]}}